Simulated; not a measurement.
{"formula": "GaAl7O12", "space_group": "R-3", "property": "point defect", "of": {"defect": "F on O's site", "site": ["O", "18f", 0.0025, 0.1565, 0.2523]}, "method": {"name": "HSE06 supercell at one k-point, with the atoms relaxed from where r²SCAN left them after a search in PBEsol, and corrected for its size, with r²SCAN's changes of energy in a larger supercell of 160 atoms", "program": "VASP 6.6.1, with our DFT code for the band gap and the permittivities, and pydefect 0.10.1 for the correction", "known_error": "Twenty donors' levels were 0.13 eV from measured ones on average, but the eight deeper than 0.1 eV were 0.3 off and the worst 1.2; those tests had no larger supercell and no relaxation in the hybrid."}, "notes": ["Only the nearest neighbours are listed, so longer bonds may be left out. An element's sites are numbered in the order in which the structure lists them.", "The remaining notes are on the crystal's structure and ground state.", "The gap in r²SCAN is typically 20 to 30% too narrow, by our tests."], "caution": "Some of these results are doubtful; see the notes after them.", "structure": {"cell": {"a": 9.575, "c": 13.056}, "sites": [["Ga", "6c", 0, 0, 0.1435], ["Al", "6c", 0, 0, 0.3511], ["Al", "18f", 0.0017, 0.5011, 0.1475], ["Al", "18f", 0.0024, 0.5004, 0.3514], ["O", "18f", 0.0005, 0.347, 0.7513], ["O", "18f", 0.0025, 0.1565, 0.2523], ["O", "18f", 0.0138, 0.179, 0.5833], ["O", "18f", 0.0139, 0.8276, 0.0815]], "relaxed_in": "r²SCAN", "starting_structure": "an ordered model of a disordered alloy, made by putting other elements into a structure from the Materials Project or the Crystallography Open Database and relaxing it with the learned potential PET-OMat"}, "values": {"host_band_gap_eV": 7.45, "stable_charges": [1, -1], "further_charges_may_be_stable": true, "transition_levels": [{"charges": "+1/-1", "above_valence_band_eV": 6.68, "below_conduction_band_eV": 0.77}]}, "ground_state": {"method": "r²SCAN", "program": "our DFT code", "energy_above_hull_meV_per_atom": 8, "magnetic_order": "none"}, "notes_on_the_results": {"notes": ["Charges from +1 to −1 were calculated, in a supercell of 80 atoms whose images lie 9.6 Å apart. There, at one mean-value k-point, away from Γ, VASP relaxed 45 defect structures with PBEsol, and then, with r²SCAN, the best at each charge that the defect held. A relaxation stops, often at its first step in the second functional, once it is predicted to gain under 4 meV more in the first or 8 meV in the second, and that gain is counted. One that runs out of steps may have up to 50 meV left. The size correction (after Kumagai and Oba) uses a static permittivity of 9.6 to 12.0 by axis. Each of three sites of O had its own search through the charges. The numbers here are for the site O2, on which the defect costs least in r²SCAN, to within 0.05 eV, at a charge of 0. Of the four sites that O has, only three were calculated.", "VASP then relaxed the perfect cell and four of the defect's structures in HSE06, on the same lattice. The perfect cell's atoms moved by up to 0.01 Å, which gained 0.01 eV, and the defect's structures were given the same moves beforehand. The valence-band top is the perfect cell's highest level, moved by r²SCAN's step from its k-point to the true top. The gap of 7.45 eV is HSE06's by our DFT code on r²SCAN's structure, plus the 0.05 eV by which relaxing widened it at the cell's k-point.", "With r²SCAN, VASP also relaxed the states that are stable or nearly so in a larger supercell, of 160 atoms whose images lie 11.9 Å apart, and corrected them likewise. That changed their energies by 0.00 eV at +1, −0.06 eV at 0 and −0.07 eV at −1. HSE06 wasn't run in that cell, and its energies at those charges are given the same changes.", "As the Fermi level rises through the gap, the defect's charge goes from +1 to −1. (+1/−1) lies 6.68 eV above the valence-band top and 0.77 eV below the conduction-band bottom. It takes more than one electron at once, but there the charge 0 lies 0.07 eV higher, so near that a negative U isn't shown.", "Counting from the valence-band top, the study from r²SCAN's energies, in HSE06's gap of 7.40 eV on r²SCAN's structure, has (+1/0) at 5.85 eV. That study's energy at a charge of 0 isn't plain r²SCAN's, whose self-interaction tends to spread a carrier. The trapped electron's energy is taken from its orbital, as calculated in the same structure without that carrier. Not all of that study's levels are settled.", "At a charge of +1, it has 3 Al at 1.92 to 2.17 Å and 1 Ga at 2.28 Å, where O had 3 Al at 1.85 to 1.97 Å and 1 Ga at 2.05 Å. At a charge of −1, it has 3 Al at 1.80 to 2.17 Å, where O had 3 Al at 1.85 to 1.97 Å and 1 Ga at 2.05 Å (of which 1 Ga is now 2.58 Å away), and lies 0.6 Å off the site.", "The defect's own relaxation in HSE06 gained 0.01 eV at +1, 0.01 eV at 0 and 0.02 eV at −1. With self-interaction taken out, the study in r²SCAN traps an electron 1.56 eV from the conduction-band bottom, at a charge of 0. Methods can differ by half an eV or more on such a carrier, even on one structure.", "The following capture's numbers are only for information, and aren't settled, since one of its two states isn't counted as stable. At a charge of −1 the defect can capture a hole from the valence-band top, which frees 6.61 eV. The atoms then move, by 2.6 amu^½ Å in mass-weighted distance, and give 1.69 eV to phonons, so the emission peaks at 4.92 eV. Of that relaxation, 0.46 eV is the correction for the cell's size, mostly for the ions' polarisation beyond it. The motion and its forces are only those within the cell. By the forces that set off that motion, the phonons' mean energy is 73 meV, and so the Huang–Rhys factor is 23. That makes the band 0.83 eV wide at half its height in the cold, and 0.88 eV at 300 K. The two states' parabolas cross 3.6 eV up, which is the classical barrier to capture without light. Any error in HSE06's gap passes into these energies. This capture is at the level (0/−1), 6.61 eV above the valence-band top and 0.84 eV below the conduction-band bottom. That isn't among the levels above, since the state at a charge of 0 misses being stable by 0.07 eV where it comes nearest. In that state, with one unpaired electron and 51% of the atoms' spin on one Ga, it has 3 Al at 1.85 to 2.15 Å, where O had 3 Al at 1.85 to 1.97 Å and 1 Ga at 2.05 Å (of which 1 Ga is now 2.48 Å away), and lies 0.3 Å off the site.", "The levels on the other sites are only for information, and are from r²SCAN's energies in the first supercell, counted from HSE06's valence-band top. On O1 it costs 0.02 eV more in mid-gap, and has (+1/0) at 6.38 eV; (0/−2) unsettled at 7.29 eV. On O3 it costs 0.05 eV more in mid-gap, and has (+1/0) at 6.11 eV; (0/−1) unsettled at 7.31 eV.", "No starting structure put a second electron into the first one's distortion, so a state with two may lie lower than any here, which would deepen its level or add one.", "HSE06 often makes so wide a gap too narrow, by a few tenths of an eV or, in the widest, by over 2 eV, so levels may lie further from one edge or both than is given, and one just inside the true gap may be missed."]}, "run_times": {"this_property": ["Our DFT code, r²SCAN single point (40 atoms, 32 k-points): 21 s on 4 vCPUs (AMD EPYC 7R32).", "Our DFT code, HSE06 single point with band energies (40 atoms, 3×3×3 k-mesh, bands at 4 k-points): 71 s on 16 vCPUs (AMD EPYC 9R45).", "Our DFT code, r²SCAN single point with band energies (40 atoms, 54 k-points, bands at 4 k-points): 31 s on 4 vCPUs (AMD EPYC 7R43).", "Our DFT code, r²SCAN DFPT Γ-point phonons, permittivity and Born charges with their ground state (40 atoms, 32 k-points, further k-points of its own for the field's response): 69 s on 16 vCPUs (AMD EPYC).", "pydefect, finite-size charge corrections, 64 runs: 2 to 3 s each on 4 vCPUs, summing to 2.2 min.", "Its runs, timed or not, include those on the perfect crystal, and the semilocal search for the defect's structures."]}}